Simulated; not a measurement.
{"formula": "SrNi2Si", "space_group": "Pmmn", "property": "phonon spectrum", "method": {"name": "harmonic phonons by finite displacements in r²SCAN", "program": "The DFT code for the forces and phonopy 4.13 for the interpolation, with our own scripts for the force constants and sums", "known_error": "In our tests on crystals that r²SCAN makes metals without moments, the entropy at 298 K was typically 2% from the measured one and at worst 13% too low (13 crystals), the highest optical frequency at Γ, without any longitudinal shift, typically 4% and at worst 14% (14), and the zone's boundary wasn't tested."}, "notes": ["The force constants are from frozen waves at 9 distinct wavevectors, on a superlattice that is at least 13 Å across. The softest waves were calculated again with more k-points.", "The electrons are smeared by 0.15 eV, which weakens any anomaly that comes from the Fermi surface.", "The sums over the modes are given whether or not the crystal survives to each temperature, and leave out anharmonicity, thermal expansion and the electrons' part.", "The k-points can move a metal's low modes far: in our tests a denser mesh raised one by half in one metal, and made a large imaginary one real in another.", "An instability that the Fermi surface causes between the calculated wavevectors could be missed, as could a weak one to a uniform strain.", "The Debye temperature is that of a Debye spectrum with the same mean frequency, and can lie far from the usual one, which rests on the sound waves.", "The dispersion's lines are in the reciprocal axes of the conventional cell, and run from Γ up to the wave that doubles the primitive cell. A point with * is interpolated, which is least sure for the lowest branches, and can make a real mode imaginary.", "Wavevectors q are in the reciprocal axes of the conventional cell."], "structure": {"origin_choice": 2, "cell": {"a": 3.994, "b": 6.483, "c": 5.671}, "sites": [["Sr", "2a", 0.25, 0.25, 0.1179], ["Ni", "4e", 0.25, 0.0645, 0.6009], ["Si", "2b", 0.25, 0.75, 0.4046]], "relaxed_in": "r²SCAN", "starting_structure": "a calculated one from the Open Quantum Materials Database"}, "values": {"has_imaginary_modes": false, "highest_frequency_cm-1": 397, "optical_frequencies_at_gamma_cm-1": [68, 75, 78, 117, 117, 133, 152, 158, 165, 192, 198, 198, 215, 235, 253, 281, 285, 350, 360, 391, 397], "frequencies_at_zone_boundary_cm-1": {"q = (0, 0, 1/2)": [33, 42, 60, 63, 87, 102, 106, 133, 141, 147, 153, 157, 186, 190, 198, 212, 235, 252, 283, 285, 349, 360, 391, 397], "q = (0, 1/2, 0)": [51, 51, 65, 65, 94, 94, 105, 105, 138, 138, 159, 159, 199, 199, 234, 234, 236, 236, 258, 258, 358, 358, 393, 393], "q = (0, 1/2, 1/2)": [70, 70, 80, 80, 100, 100, 103, 103, 128, 128, 163, 163, 195, 195, 234, 234, 237, 237, 259, 259, 358, 358, 394, 394], "q = (1/2, 1/2, 1/2)": [78, 78, 114, 114, 126, 126, 144, 144, 144, 144, 161, 161, 198, 198, 210, 210, 211, 211, 260, 260, 356, 356, 391, 391], "q = (1/2, 1/2, 0)": [78, 78, 99, 99, 124, 124, 135, 135, 160, 160, 163, 163, 198, 198, 208, 208, 210, 210, 261, 261, 355, 355, 391, 391], "q = (1/2, 0, 1/2)": [85, 85, 107, 107, 132, 132, 140, 140, 142, 142, 145, 145, 199, 199, 207, 207, 215, 215, 268, 268, 370, 370, 385, 385], "q = (1/2, 0, 0)": [88, 88, 95, 95, 117, 117, 141, 141, 149, 149, 156, 156, 199, 199, 207, 207, 213, 213, 268, 268, 370, 370, 385, 385]}, "dispersion_cm-1": {"(ζ, 0, 0)": {"ζ = 0": [0, 0, 0, 68, 75, 78, 117, 117, 133, 152, 158, 165, 192, 198, 199, 215, 235, 253, 281, 285, 350, 360, 391, 397], "ζ = 1/8*": [7, 33, 59, 74, 86, 94, 115, 118, 134, 152, 156, 163, 189, 196, 197, 213, 235, 248, 280, 281, 351, 364, 393, 396], "ζ = 1/4*": [34, 56, 90, 95, 101, 110, 118, 137, 140, 153, 154, 161, 180, 189, 197, 211, 231, 235, 267, 282, 355, 370, 392, 395], "ζ = 3/8*": [66, 73, 100, 106, 113, 115, 120, 141, 150, 153, 159, 161, 180, 198, 199, 215, 219, 223, 257, 279, 362, 373, 386, 390], "ζ = 1/2": [88, 88, 95, 95, 117, 117, 141, 141, 149, 149, 156, 156, 199, 199, 207, 207, 213, 213, 268, 268, 370, 370, 385, 385]}, "(0, ζ, 0)": {"ζ = 0": [0, 0, 0, 68, 75, 78, 117, 117, 133, 152, 158, 165, 192, 198, 199, 215, 235, 253, 281, 285, 350, 360, 391, 397], "ζ = 1/8*": [12, 22, 31, 71, 77, 78, 113, 116, 137, 146, 156, 167, 193, 199, 203, 217, 236, 252, 278, 282, 351, 360, 391, 397], "ζ = 1/4*": [24, 41, 57, 74, 75, 83, 111, 112, 134, 145, 153, 167, 196, 199, 213, 222, 237, 248, 269, 275, 353, 360, 391, 396], "ζ = 3/8*": [37, 55, 63, 71, 81, 93, 104, 119, 123, 147, 152, 165, 198, 199, 224, 229, 238, 242, 259, 266, 356, 359, 392, 395], "ζ = 1/2": [51, 51, 65, 65, 94, 94, 105, 105, 138, 138, 159, 159, 199, 199, 234, 234, 236, 236, 258, 258, 358, 358, 393, 393]}, "(0, 0, ζ)": {"ζ = 0": [0, 0, 0, 68, 75, 78, 117, 117, 133, 152, 158, 165, 192, 198, 199, 215, 235, 253, 281, 285, 350, 360, 391, 397], "ζ = 1/8*": [10, 14, 34, 68, 72, 81, 115, 120, 135, 152, 157, 164, 192, 197, 198, 214, 235, 253, 281, 285, 349, 360, 391, 397], "ζ = 1/4*": [20, 27, 65, 67, 67, 84, 111, 125, 138, 152, 155, 161, 191, 193, 198, 213, 235, 253, 282, 285, 349, 360, 391, 397], "ζ = 3/8*": [29, 37, 62, 65, 86, 90, 107, 131, 140, 150, 153, 158, 188, 190, 198, 212, 235, 252, 283, 285, 349, 360, 391, 397], "ζ = 1/2": [33, 42, 60, 63, 87, 102, 106, 133, 141, 147, 153, 157, 186, 190, 198, 212, 235, 252, 283, 285, 349, 360, 391, 397]}}, "density_of_states": {"bin_width_cm-1": 20, "percent_of_modes": [0, 1, 2, 7, 8, 9, 7, 14, 3, 8, 9, 7, 4, 5, 1, 0, 0, 3, 5, 8]}, "mean_frequency_cm-1": 195, "mean_frequency_by_element_cm-1": {"Sr": 103, "Ni": 192, "Si": 294}, "debye_temperature_of_the_mean_frequency_K": 374, "widest_gap_cm-1": 64, "branch_groups": [{"branches": 12, "range_cm-1": [0, 167], "kinetic_energy_percent": {"Sr": 49, "Ni": 46}}, {"branches": 8, "range_cm-1": [174, 285], "kinetic_energy_percent": {"Ni": 70, "Si": 29}}, {"branches": 2, "range_cm-1": [349, 373], "kinetic_energy_percent": {"Si": 78, "Ni": 22}}, {"branches": 2, "range_cm-1": [385, 397], "kinetic_energy_percent": {"Si": 78, "Ni": 21}}], "zero_point_energy_meV_per_atom": 36.3, "vibrational_free_energy_meV_per_atom": {"50 K": 36, "100 K": 33, "200 K": 16, "298 K": -12, "600 K": -137, "1000 K": -363}, "vibrational_entropy_J_per_K_mol_atoms": {"50 K": 2.9, "100 K": 9.9, "200 K": 22.2, "298 K": 31.0, "600 K": 47.6, "1000 K": 60.2}, "isochoric_heat_capacity_J_per_K_mol_atoms": {"50 K": 6.3, "100 K": 14.2, "200 K": 20.8, "298 K": 22.8, "600 K": 24.4, "1000 K": 24.7}, "isochoric_specific_heat_at_298_K_J_per_g_K": 0.392, "mean_on_site_force_constant_N_per_m": {"Sr": 60, "Ni": 146, "Si": 158}, "rms_displacement_along_one_axis_at_298_K_Å": {"Sr": 0.106, "Ni": 0.086, "Si": 0.088}, "rms_displacement_along_one_axis_at_0_K_Å": {"Sr": 0.046, "Ni": 0.043, "Si": 0.05}, "rms_displacement_by_axis_at_298_K_Å": {"Sr": {"a": 0.108, "b": 0.113, "c": 0.098}, "Ni": {"a": 0.076, "b": 0.078, "c": 0.102}, "Si": {"a": 0.072, "b": 0.08, "c": 0.107}}}, "ground_state": {"method": "r²SCAN", "program": "dft", "energy_above_hull_meV_per_atom": 0, "magnetic_order": "none"}, "notes_on_the_results": {"notes": ["The zone's boundary is listed only where a wave doubles the cell. The softest mode there has 70% of its kinetic energy on Ni, 16% on Si and 15% on Sr, and moves the atoms mostly along a."]}, "run_times": {"this_property": ["r²SCAN single point (8 atoms, 720 k-points): 28 s on 4 vCPUs (AMD EPYC).", "r²SCAN single point, 51 runs: from 21 s (8 atoms, 1,680 k-points) to 3.2 min (32 atoms, 180 k-points) on 16 vCPUs (AMD EPYC), summing to 66 min.", "phonopy, phonon spectrum and thermal properties from given force constants (8 atoms): 2 s on 4 vCPUs (AMD EPYC).", "phonopy, phonon density of states from given force constants (8 atoms): 2 s on 4 vCPUs (AMD EPYC).", "phonopy, phonon dispersion from given force constants (8 atoms): 2 s on 4 vCPUs (AMD EPYC).", "Together these used 18 vCPU-hours."]}}